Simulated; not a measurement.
{"formula": "La3TaO7", "space_group": "Cmcm", "property": "electric field gradients and quadrupole couplings", "method": {"name": "r²SCAN", "program": "dft", "known_error": "In our tests on 74 crystals, 83 quadrupole couplings of various elements lay typically 10% from the measured ones, and within 25% four times in five, though small ones can be far off."}, "notes": ["The gradients are for atoms at rest. Vzz is the tensor's principal value of largest size. A coupling is the size of eQVzz/h, for the isotope's tabulated quadrupole moment Q (Stone, IAEA, INDC(NDS)-0833, 2021). A site's number counts its element's sites in the structure's order.", "Spin–orbit coupling is left out, which can move the gradients at and beside Ta. In our tests it moved some heavy elements' by next to nothing, and Bi's in Bi₂Se₃ by over half.", "The remaining notes are on the crystal's structure and ground state.", "A crystal with this formula and space group has been made, but this one began from another, predicted structure, and needn't have the same arrangement of atoms.", "In a wide-gap oxide of Ti, V, Nb, Ta, Mo or W, the gap in r²SCAN is typically 0 to 15% below the measured edge of absorption, by our tests."], "caution": "Some of these results are doubtful; see the notes after them.", "structure": {"cell": {"a": 7.731, "b": 11.073, "c": 7.825}, "sites": [["La", "4a", 0, 0, 0], ["La", "8g", 0.2345, 0.2661, 0.25], ["Ta", "4b", 0, 0.5, 0], ["O", "4c", 0, 0.1333, 0.25], ["O", "4c", 0, 0.4513, 0.25], ["O", "4c", 0, 0.8715, 0.25], ["O", "16h", 0.1884, 0.3789, 0.5264]], "relaxed_in": "r²SCAN", "starting_structure": "a guess, made by putting other elements into another crystal's structure, and relaxing or resizing it with learned potentials"}, "values": {"sites": {"La1": {"Vzz_1e21_V_per_m2": -20.7, "asymmetry": 0.79, "Vzz_axis": "along c", "isotope": "139La", "quadrupole_coupling_size_MHz": 103, "highest_NQR_line_MHz": 20.6}, "La2": {"Vzz_1e21_V_per_m2": 16.7, "asymmetry": 0.78, "Vzz_axis": "at 77° to its shortest bond (to O)", "isotope": "139La", "quadrupole_coupling_size_MHz": 83.0, "highest_NQR_line_MHz": 16.6}, "Ta": {"Vzz_1e21_V_per_m2": 24.5, "asymmetry": 0.54, "isotope": "181Ta", "quadrupole_coupling_size_MHz": 1879, "highest_NQR_line_MHz": 390}, "O1": {"Vzz_1e21_V_per_m2": 1.88, "asymmetry": 0.97, "isotope": "17O", "quadrupole_coupling_size_MHz": 1.16, "highest_NQR_line_MHz": 0.309}, "O2": {"Vzz_1e21_V_per_m2": -2.18, "asymmetry": 0.44, "isotope": "17O", "quadrupole_coupling_size_MHz": 1.35, "highest_NQR_line_MHz": 0.39}, "O3": {"Vzz_1e21_V_per_m2": -0.9, "asymmetry": 0.69, "isotope": "17O", "quadrupole_coupling_size_MHz": 0.56, "highest_NQR_line_MHz": 0.156}, "O4": {"Vzz_1e21_V_per_m2": 1.39, "asymmetry": 0.62, "isotope": "17O", "quadrupole_coupling_size_MHz": 0.86, "highest_NQR_line_MHz": 0.243}}}, "ground_state": {"method": "r²SCAN", "program": "dft", "energy_above_hull_meV_per_atom": 6, "magnetic_order": "none"}, "notes_on_the_results": {"notes": ["Where the asymmetry is near 1, Vzz's sign and axis say little.", "The remaining notes are on the crystal's structure and ground state.", "The crystal lies 6 meV per atom above another structure of this formula, one from the Materials Project in space group Cmcm too but with its atoms arranged differently."]}, "run_times": {"this_property": ["r²SCAN single point with electric field gradients (22 atoms, 128 k-points): 19 s on 4 vCPUs (AMD EPYC)."]}}